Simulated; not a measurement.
{"formula": "Y2S3", "space_group": "Pnma", "property": "band gap under pressure", "method": {"name": "r²SCAN, from cells of slightly less and more volume with the shape and atoms relaxed, at 0 K", "program": "dft", "known_error": "In our tests of r²SCAN on nine mostly stiff crystals without moments, the gap's dE/d ln V was on average 1.0 eV from the measured one and its dE/dP 7 meV per GPa, though a soft crystal's error per GPa can be many times that."}, "notes": ["The remaining notes are on the crystal's structure and ground state.", "A real form can lie above another if it is made at high pressure or temperature. DFT can also misrank two forms, as r²SCAN puts rutile above anatase, and hcp Co above bcc."], "caution": "The crystal's structure or ground state is in some doubt; see the notes after the results.", "values": {"gap_slope_with_pressure_meV_per_GPa": -39.0, "gap_slope_with_log_volume_eV": 3.21, "least_direct_gap_slope_with_log_volume_eV": 3.21, "hydrostatic_bulk_modulus_GPa": 82.1}, "structure": {"cell": {"a": 10.638, "b": 3.872, "c": 10.512}, "sites": [["Y", "4c", 0.0099, 0.25, 0.1869], ["Y", "4c", 0.1916, 0.25, 0.5046], ["S", "4c", 0.1188, 0.25, 0.9445], ["S", "4c", 0.273, 0.25, 0.1949], ["S", "4c", 0.4535, 0.25, 0.8729]], "relaxed_in": "r²SCAN", "starting_structure": "a calculated one from the Materials Project"}, "ground_state": {"method": "r²SCAN", "program": "dft", "energy_above_hull_meV_per_atom": 17, "band_gap_eV": 0.99, "magnetic_order": "none"}, "notes_on_the_results": {"notes": ["With 2% less and more volume (steps of 0.02 in ln V), and the shape and atoms relaxed, the pressure changes by +1.72 and −1.56 GPa, which is a bulk modulus of 82.1 GPa. Each 1% of volume changes a by 0.24%, b by 0.28% and c by 0.48%.", "The r²SCAN gap changes by −63 meV when squeezed and by +65 meV when stretched, so dE/d ln V is 3.21 eV and dE/dP is −39.0 meV per GPa.", "The gap stays direct, so the least direct gap has nearly the same slope.", "The remaining notes are on the crystal's structure and ground state.", "The crystal lies 17 meV per atom above another structure of this formula, one built by analogy with a form of Tm₂S₃, in space group Ia-3.", "Another structure of this formula, a measured one (COD 4030479) in space group P2_1/m, lies 7 meV per atom below the crystal.", "At its size, the gap in r²SCAN is typically 20 to 40% too narrow, by our tests, and can be under half the real one."]}, "run_times": {"this_property": ["r²SCAN relaxation in a fixed cell, 6 runs (20 atoms, 90 k-points): from 12 s (2 steps) to 25 s (4 steps) on 16 vCPUs (AMD EPYC), summing to 1.7 min.", "r²SCAN single point with band energies, 3 runs (20 atoms, bands at 24 k-points): from 10 s to 12 s (both of those: 72 k-points) on 16 vCPUs (AMD EPYC), summing to 32 s.", "Together these used 36 vCPU-minutes."]}}